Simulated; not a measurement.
{"formula": "Ti3SiC", "space_group": "Cmcm", "property": "surface energy and work function", "of": {"face": "(0 0 1)", "terminations": ["Ti, with C at 0.38 Å beneath it as cut", "TiSi, with Ti at 1.68 Å beneath it as cut"]}, "method": {"name": "r²SCAN on a slab", "program": "dft", "known_error": "In our r²SCAN tests, work functions were 0.2 eV too low on average and up to 0.7 (37 faces of 16 crystals), and five elements' mean surface energies within 21% of measurement; compounds' are untested."}, "notes": ["The surface stress is rough: in our test on one face of a metal, it went from 0.8 to 1.9 N/m with the mesh and the thickness.", "The cut breaks 30.4 Ti–Ti (2.97 to 3.36 Å), 18.3 Ti–Si (2.62 to 2.73 Å) and 6.1 Ti–C (2.12 Å) bonds per nm², for the two new faces together.", "The slab's two sides differ, so its energy and stress are their means, and any pair of numbers is in the order of the terminations.", "The slab is bare and stoichiometric. A learned potential (PET-OMat) chose its cut and starting positions, from which r²SCAN relaxed it, with its middle held. A reconstruction may have been missed, and no other thickness was tried."], "caution": "The crystal's structure or ground state is in some doubt; see the notes after the results.", "values": {"mean_surface_energy_J_per_m2": 2.46, "work_function_eV": [3.68, 4.06], "mean_tensile_surface_stress_averaged_over_directions_N_per_m": 2.4, "outer_atoms_move_out_from_slab_middle_A": [{"Ti": -0.08}, {"Ti": -0.11, "Si": 0.04}]}, "structure": {"cell": {"a": 3.15, "b": 10.431, "c": 8.227}, "sites": [["Ti", "4c", 0, 0.0488, 0.25], ["Ti", "8f", 0, 0.3695, 0.0457], ["Si", "4c", 0, 0.7493, 0.25], ["C", "4a", 0, 0, 0]], "relaxed_in": "r²SCAN", "starting_structure": "a calculated one from the Alexandria database", "slab": {"atoms": 20, "thickness_A": 16.5, "surface_cell": {"a": 3.15, "b": 5.45, "gamma": 73.2}}}, "ground_state": {"method": "r²SCAN", "program": "dft", "energy_above_hull_meV_per_atom": 8, "magnetic_order": "none"}, "notes_on_the_results": {"notes": ["The remaining notes are on the crystal's structure and ground state.", "The crystal lies 8 meV per atom above another structure of this formula, one built by analogy with a form of Ce₃SiC, in space group Pnma."]}, "run_times": {"this_property": ["The learned potential PET-OMat, first guess at the structure, which DFT may not use (10 atoms): 9 s on 4 vCPUs (AMD EPYC).", "The learned potential PET-OMat, screening and relaxations of candidate slabs, 3 runs (at most 112 atoms): from 40 s (1 face) to 4.1 min (14 faces) on 16 vCPUs (AMD EPYC), summing to 5.5 min.", "r²SCAN relaxation in a fixed cell (50 atoms, 30 k-points, cell with vacuum, 5 steps): 52 s on 16 vCPUs (Intel Xeon).", "r²SCAN single point (50 atoms, 56 k-points, cell with vacuum): 4 s on one H100 GPU.", "r²SCAN single point, 3 runs: from 50 s (10 atoms, 1,440 k-points) to 3.6 min (20 atoms, 819 k-points) on 4 vCPUs, summing to 6.7 min.", "r²SCAN relaxation in a fixed cell, 3 runs (cell with vacuum): from 40 s (30 atoms, 60 k-points, 4 steps) to 1.8 min (60 atoms, 30 k-points, 6 steps) on 16 vCPUs (AMD EPYC), summing to 3.2 min.", "r²SCAN single point, 4 runs: from 28 s (10 atoms, 1,638 k-points) to 58 s (60 atoms, 63 k-points, cell with vacuum) on 16 vCPUs (AMD EPYC), summing to 3.0 min.", "Together these used 3.8 vCPU-hours and 4 s of an H100.", "These runs were for 4 cuts of its faces together."]}}